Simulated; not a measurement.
{"stack_from_the_bottom_up": "C54 TiSi2(001) | RhAl(110)", "subject": "The electrical resistance and the adhesion of a clean, sharp join of two conductors, as at the floor of a via in a chip's wiring.", "series": ["Sharp joins with C54 TiSi2(001) (what changes is the other conductor, and with it the match of the lattices)", "Sharp joins with RhAl(110) (what changes is the other conductor, and with it the match of the lattices)"], "method": {"structure": "Plane-wave PAW r²SCAN in our DFT code, at 0 K, with a smooth cutoff centred on 450 eV and no spin–orbit coupling. The slab has 155 atoms and 99 Å², with vacuum beyond it and a dipole correction. Its crystals share one plane lattice, at which each bulk was relaxed along the normal. Each lead's outer planes keep that bulk's spacing, and the upper ones move as one block. The rest was relaxed with 8 k-points in the plane and 0.2 eV of Gaussian smearing, without spin.", "search": "The learned potentials PET-MAD-XS and PET-MAD proposed forms, in 360 relaxations and short anneals. Those varied each crystal's translation and twin, and the number of each lead's atoms at its face (by whole formula units), which come from or go to its bulk. 2 of 2 independent searches ended within 0.01 J/m² of PET-MAD's lowest. r²SCAN relaxed 6 forms, and the lowest that kept both leads' crystals whole is given. The faces, their terminations and orientation, and the repeat were chosen, and not searched. The interfaces were kept sharp, so mixing and reaction weren't tried.", "resistance": "Landauer transmission at zero bias between two semi-infinite perfect crystals, from plane-wave PAW DFT in our DFT code, in r²SCAN, PBEsol and LAK (the meta-GGA of Lebeda, Aschebrock and Kümmel), all on one structure. The junction's potential comes from a slab of 325 atoms, with about 15 Å or more of each crystal, k-points that span 38 Å or more, a Gaussian smearing of 0.1 eV and no search for lower electronic states. Each crystal's potential comes from a bulk run of its own. The plane waves fade out smoothly around 450 eV in r²SCAN, 360 eV in PBEsol and 570 eV in LAK. The conductance per area, G, is averaged over the electrons' energies at 300 K, with the atoms at rest, and is summed over 50 inequivalent k-points in r²SCAN, on a fixed mesh of 12×8. With G₁ and G₂ the perfect crystals' ballistic conductances, the specific resistance is 1/G − (1/G₁ + 1/G₂)/2, a formula that takes the arriving electrons' directions to be randomised. 1 fΩ m² is 10⁻¹⁵ Ω m².", "adhesion": "The work of adhesion parts two materials. A bare lead is left with a perfect, pure face, for which any atoms come from or go to its bulk. Each half keeps the stack's plane lattice, and was shaken and relaxed by r²SCAN, with no search for reconstructions. The energies are single points with 20 k-points and 0.15 eV of smearing, extrapolated to none, each with a search for lower electronic states, which tries other magnetic orders in r²SCAN only. PBEsol and RPBE use r²SCAN's structures, scaled evenly to their own mean volume of the two leads."}, "checks_and_errors": {"resistance": "This method missed its lab check. On sharp joins of 27 pairs of elemental metals, the main method differed from the resistances measured in cold, mostly sputtered multilayers by a factor of 1.8 on average, with 16 too high, and several off by over threefold. A magnet counted by a quarter of the sum of its two spins' resistances. Without the 4 pairs that mix most in those samples the mean factor was 1.6. Where two pairs' measurements differ by over 75%, it ordered them rightly 83% of the time. Through a layer of h-BN it was many orders of magnitude under the one measurement, whose transferred sheet may not have been in clean contact. We found no usable measurement for a conducting liner, a residue or a compound's join. As a second code, SIESTA with TBtrans repeated 88 of our smaller junctions in PBEsol, on the same structures and by the same formula. Of those, 53 had a liner or residue, and 81 were drawn at random. It gave no result on 2 more. It hadn't finished 2 more. Our DFT code's whole resistance differed from SIESTA's by a median 1.9%, and by at most 17%.", "adhesion": "Works of adhesion missed our lab check, on 12 similar pairs, nearly all with Cu. Clean cells at 0 K differed from the measurements, most of which were made hot, by 99% of their size on average (10 too high).", "our_tests_of_these_stacks": "In 12 stacks, longer leads with refined k-points moved the resistance by under 4%, but by 9% through graphene. In eight, denser k-points moved the work by under 1%. Relaxing 4 Å more of each lead moved the work by up to 3%, and the resistance by up to 4% in six joins and by 5, 9 and 21% through three crystalline films. In 12 joins drawn at random, a search of twice the effort from another seed found a form over 0.01 J/m² lower once, by 0.02 J/m². Another orientation can change both values far more. ", "limits": "A real join is often rough, mixed or contaminated. A small repeat has no widely spaced misfit dislocations, and fixes the crystals' orientation and strain."}, "layers_in_r²SCAN": {"lower TiSi2": {"crystal": "C54", "axes_of_its_indices_A": [4.8, 8.2, 8.5], "surface_cells": 5, "principal_strains_in_the_plane_percent": [1.0, 0.1], "strain_along_the_normal_percent": -0.2}, "upper RhAl": {"crystal": "CsCl type", "surface_cells": 8, "principal_strains_in_the_plane_percent": [-0.1, -1.0], "strain_along_the_normal_percent": 0.4, "least_angle_between_its_closest_rows_and_those_of_the_crystal_below_deg": 23}, "atoms_added_to_the_lower_and_the_upper_lead's_perfect_face": [0, 0]}, "resistance": {"by_method": {"r²SCAN": {"specific_resistance_fOhm_m2": 4.76, "conductance_per_fOhm_m2": 0.1447, "perfect_crystal's_ballistic_conductance_per_fOhm_m2": {"lower TiSi2": 0.527, "upper RhAl": 0.414}, "percent_of_channels_reflected": {"lower TiSi2": 72.5, "upper RhAl": 65.1}, "percent_that_must_reflect_for_want_of_a_channel_at_the_same_wavevector_of_this_cell": {"lower TiSi2": 24.0, "upper RhAl": 4.0}, "change_in_the_resistance_on_every_other_k_point_percent": -1.1}, "PBEsol": {"specific_resistance_fOhm_m2": 4.71, "conductance_per_fOhm_m2": 0.146, "perfect_crystal's_ballistic_conductance_per_fOhm_m2": {"lower TiSi2": 0.528, "upper RhAl": 0.421}, "percent_of_channels_reflected": {"lower TiSi2": 72.3, "upper RhAl": 65.3}, "percent_that_must_reflect_for_want_of_a_channel_at_the_same_wavevector_of_this_cell": {"lower TiSi2": 23.0, "upper RhAl": 4.0}, "change_in_the_resistance_on_every_other_k_point_percent": -2.5}, "LAK": {"specific_resistance_fOhm_m2": 4.87, "conductance_per_fOhm_m2": 0.1417, "perfect_crystal's_ballistic_conductance_per_fOhm_m2": {"lower TiSi2": 0.531, "upper RhAl": 0.401}, "percent_of_channels_reflected": {"lower TiSi2": 73.3, "upper RhAl": 64.7}, "percent_that_must_reflect_for_want_of_a_channel_at_the_same_wavevector_of_this_cell": {"lower TiSi2": 26.0, "upper RhAl": 2.0}, "change_in_the_resistance_on_every_other_k_point_percent": -1.5}}, "range_across_methods_as_percent_of_their_mean": 3.2, "what_it_adds_to_a_via_of_10_by_10_nm_in_r²SCAN_ohm": 47.6, "specific_resistance_if_the_join_scattered_every_electron_at_random_from_r²SCAN's_leads_fOhm_m2": 2.16}, "adhesion": {"lower TiSi2 | upper RhAl": {"work_of_adhesion_J_m2": {"r²SCAN": 2.76, "PBEsol": 3.0, "RPBE": 2.27}, "work_functions_of_the_parted_faces_in_r²SCAN_eV": {"lower half": 3.67, "upper half": 4.93}}}, "other_low_forms": [{"r²SCAN_energy_over_the_given_form_J_m2": 0.016, "atoms_added_to_the_lower_and_the_upper_lead's_perfect_face": [0, -2], "r²SCAN_specific_resistance_fOhm_m2": 3.82}], "with_copper_for_comparison": {"Cu(111) | C54 TiSi2(001)": {"specific_resistance_fOhm_m2": {"r²SCAN": 1.87, "PBEsol": 1.87, "LAK": 1.88}, "work_of_adhesion_J_m2": {"r²SCAN": 2.52, "PBEsol": 2.77, "RPBE": 1.93}}}, "bonds_and_charges_in_r²SCAN": {"lower TiSi2 | upper RhAl": {"spacing_of_the_two_first_layers_A": 2.27, "their_ranges_of_heights_A": [0.14, 0.48], "pairs_of_the_two_materials": {"Si-Al": {"shortest_A": 2.68, "within_2.78_A": {"per_nm2": 4.0, "mean_A": 2.68}}, "Si-Rh": {"shortest_A": 2.39, "within_3.04_A": {"per_nm2": 14.1, "mean_A": 2.51}}, "Ti-Al": {"shortest_A": 2.58, "within_3.19_A": {"per_nm2": 8.1, "mean_A": 2.78}}, "Ti-Rh": {"shortest_A": 3.09, "within_3.44_A": {"per_nm2": 10.1, "mean_A": 3.14}}}, "atoms_at_the_interface": {"lower TiSi2": {"Si": {"atoms": 10, "mean_bader_charge_e": -0.41}, "Ti": {"atoms": 5, "mean_bader_charge_e": 1.17}}, "upper RhAl": {"Rh": {"atoms": 8, "mean_bader_charge_e": -1.89}, "Al": {"atoms": 8, "mean_bader_charge_e": 1.84}}}}, "the leads' deeper relaxed planes": {"lower TiSi2": {"Si": {"atoms": 20, "mean_bader_charge_e": -0.61}, "Ti": {"atoms": 10, "mean_bader_charge_e": 1.25}}, "upper RhAl": {"Rh": {"atoms": 16, "mean_bader_charge_e": -2.22}, "Al": {"atoms": 16, "mean_bader_charge_e": 2.14}}}, "net_bader_charge_e_per_nm2": {"lower TiSi2": 2.0, "upper RhAl": -2.0}}, "notes": ["r²SCAN found moments of up to 0.4 μB in the lower half, counting the slab's far faces. The other methods' single points lost them, so those moments may be an artefact of r²SCAN."], "structure": {"about": "The relaxed slab. Its first 30 atoms and its next 32 are perfect crystal, which the lower and the upper lead continue.", "cell_A": [[8.3447, 0.0, 0.0], [-4.1416, 11.9039, 0.0], [0.0, 0.0, 33.0]], "atoms_A": [["Si", 1.44, 11.876, 8.631], ["Si", 1.415, 2.353, 8.631], ["Si", 5.593, 4.733, 8.631], ["Si", 1.427, 7.114, 8.631], ["Si", -2.739, 9.495, 8.631], ["Si", 2.764, 0.028, 8.631], ["Si", 6.942, 2.409, 8.631], ["Si", 2.776, 4.79, 8.631], ["Si", -1.39, 7.17, 8.631], ["Si", 2.788, 9.551, 8.631], ["Ti", 4.178, 2.381, 8.635], ["Ti", 0.012, 4.762, 8.635], ["Ti", 4.191, 7.142, 8.635], ["Ti", 0.025, 9.523, 8.635], ["Ti", 0.0, 0.0, 8.635], ["Si", 0.705, 10.742, 6.504], ["Si", 0.68, 1.218, 6.504], ["Si", 4.859, 3.599, 6.504], ["Si", 0.693, 5.98, 6.504], ["Si", 4.871, 8.361, 6.504], ["Si", 3.498, 1.162, 6.504], ["Si", -0.668, 3.543, 6.504], ["Si", 3.51, 5.924, 6.504], ["Si", -0.656, 8.305, 6.504], ["Si", 3.523, 10.685, 6.504], ["Ti", 6.262, 1.19, 6.5], ["Ti", 2.095, 3.571, 6.5], ["Ti", -2.071, 5.952, 6.5], ["Ti", 2.108, 8.333, 6.5], ["Ti", -2.059, 10.713, 6.5], ["Rh", 2.093, 2.964, 23.638], ["Rh", 6.266, 2.964, 23.638], ["Rh", -2.056, 11.892, 23.638], ["Rh", 2.117, 11.892, 23.638], ["Rh", -2.064, 8.916, 23.638], ["Rh", 2.109, 8.916, 23.638], ["Rh", -2.071, 5.94, 23.638], ["Rh", 2.101, 5.94, 23.638], ["Al", 4.176, 1.476, 23.638], ["Al", 0.003, 1.476, 23.638], ["Al", 0.026, 10.404, 23.638], ["Al", 4.199, 10.404, 23.638], ["Al", 0.019, 7.428, 23.638], ["Al", 4.191, 7.428, 23.638], ["Al", 0.011, 4.452, 23.638], ["Al", 4.184, 4.452, 23.638], ["Rh", 4.18, 2.964, 25.752], ["Rh", 0.007, 2.964, 25.752], ["Rh", 0.03, 11.892, 25.752], ["Rh", -4.142, 11.892, 25.752], ["Rh", 0.023, 8.916, 25.752], ["Rh", 4.195, 8.916, 25.752], ["Rh", 0.015, 5.94, 25.752], ["Rh", 4.187, 5.94, 25.752], ["Al", 6.262, 1.476, 25.752], ["Al", 2.09, 1.476, 25.752], ["Al", 2.113, 10.404, 25.752], ["Al", -2.06, 10.404, 25.752], ["Al", 2.105, 7.428, 25.752], ["Al", -2.067, 7.428, 25.752], ["Al", 2.097, 4.452, 25.752], ["Al", 6.27, 4.452, 25.752], ["Si", 4.847, 8.205, 14.997], ["Si", 0.611, 10.658, 15.087], ["Si", 0.58, 1.284, 15.094], ["Si", 4.866, 3.681, 14.992], ["Si", 0.749, 5.909, 15.021], ["Si", 3.621, 10.615, 15.091], ["Si", 3.594, 1.241, 15.091], ["Si", -0.641, 3.699, 14.999], ["Si", 3.456, 6.001, 15.021], ["Si", -0.665, 8.227, 14.991], ["Ti", -2.051, 10.704, 14.99], ["Ti", 6.255, 1.202, 14.992], ["Ti", 2.088, 3.507, 14.951], ["Ti", -2.071, 5.951, 14.975], ["Ti", 2.115, 8.396, 14.951], ["Si", -0.644, 10.69, 12.9], ["Si", 7.683, 1.147, 12.907], ["Si", 3.517, 3.542, 12.873], ["Si", -0.64, 5.91, 12.874], ["Si", 3.533, 8.294, 12.862], ["Si", -3.48, 10.757, 12.906], ["Si", 4.848, 1.215, 12.901], ["Si", 0.67, 3.609, 12.862], ["Si", 4.843, 5.994, 12.873], ["Si", 0.686, 8.362, 12.872], ["Ti", 2.086, 1.207, 12.991], ["Ti", 6.274, 3.577, 12.897], ["Ti", 2.102, 5.952, 12.882], ["Ti", -2.071, 8.328, 12.895], ["Ti", 2.117, 10.696, 12.988], ["Si", -1.395, 9.57, 10.768], ["Si", 6.917, 0.027, 10.792], ["Si", 2.755, 2.404, 10.783], ["Si", -1.4, 4.799, 10.763], ["Si", 2.774, 7.188, 10.756], ["Si", -2.714, 11.878, 10.793], ["Si", 5.598, 2.334, 10.769], ["Si", 1.429, 4.715, 10.756], ["Si", 5.602, 7.104, 10.762], ["Si", 1.447, 9.5, 10.782], ["Ti", 4.172, 0.0, 10.766], ["Ti", 0.0, 2.368, 10.758], ["Ti", 4.183, 4.754, 10.752], ["Ti", 0.019, 7.15, 10.752], ["Ti", 4.203, 9.536, 10.758], ["Rh", 4.175, 2.943, 17.158], ["Rh", 0.011, 2.936, 17.181], ["Rh", 4.172, -0.012, 17.112], ["Rh", 0.0, -0.011, 17.076], ["Rh", 0.028, 8.935, 17.167], ["Rh", 4.191, 8.944, 17.188], ["Rh", -0.022, 5.951, 17.303], ["Rh", 4.225, 5.929, 17.303], ["Al", 6.263, 1.469, 17.555], ["Al", 2.091, 1.481, 17.302], ["Al", 2.112, 10.399, 17.301], ["Al", -2.06, 10.41, 17.553], ["Al", 2.107, 7.362, 17.39], ["Al", -2.069, 7.474, 17.294], ["Al", 2.096, 4.516, 17.398], ["Al", 6.272, 4.409, 17.292], ["Rh", 6.267, 2.982, 19.434], ["Rh", 2.094, 2.958, 19.403], ["Rh", 2.114, 11.853, 19.433], ["Rh", 2.088, 0.026, 19.433], ["Rh", 2.109, 8.921, 19.403], ["Rh", -2.065, 8.898, 19.435], ["Rh", 2.101, 5.94, 19.445], ["Rh", -2.071, 5.94, 19.423], ["Al", 0.008, 1.469, 19.395], ["Al", 4.172, 1.476, 19.397], ["Al", 4.194, 10.411, 19.395], ["Al", 0.031, 10.404, 19.397], ["Al", 4.193, 7.433, 19.384], ["Al", 0.016, 7.438, 19.383], ["Al", 4.186, 4.441, 19.383], ["Al", 0.009, 4.447, 19.384], ["Rh", 0.006, 2.966, 21.513], ["Rh", 4.182, 2.966, 21.512], ["Rh", -4.142, 11.892, 21.515], ["Rh", 0.03, 11.892, 21.519], ["Rh", 4.196, 8.914, 21.513], ["Rh", 0.02, 8.914, 21.512], ["Rh", 4.183, 5.94, 21.518], ["Rh", 0.02, 5.94, 21.518], ["Al", 2.09, 1.486, 21.561], ["Al", 6.262, 1.473, 21.551], ["Al", -2.06, 10.407, 21.552], ["Al", 2.112, 10.393, 21.561], ["Al", -2.068, 7.413, 21.555], ["Al", 2.105, 7.435, 21.551], ["Al", 6.27, 4.466, 21.555], ["Al", 2.097, 4.444, 21.551]]}, "run_times": ["r²SCAN relaxation of a bulk crystal, in our DFT code, 2 runs (2 to 6 atoms): 11 to 24 s each on 16 vCPUs (AMD EPYC, Intel Xeon).", "r²SCAN relaxation of the bulk crystals on their common plane lattice, in our DFT code (6 atoms): 80 s on 16 vCPUs (Intel Xeon).", "search for the stack's forms with the learned potentials PET-MAD-XS and PET-MAD, 2 runs (155 atoms): 608 to 1,055 s each on 16 vCPUs (Intel Xeon).", "r²SCAN relaxation of the stack, in our DFT code, 6 runs (153 to 155 atoms): 15 to 22 s each on one H100.", "r²SCAN single point of a strained bulk crystal, in our DFT code (2 atoms): 89 s on 16 vCPUs (Intel Xeon).", "r²SCAN single point, in our DFT code, 2 runs (153 to 155 atoms): 59 s each on one H100.", "r²SCAN relaxation of one of the parted halves, in our DFT code, 2 runs (75 to 80 atoms): 73 to 247 s each on 16 vCPUs (AMD EPYC, Intel Xeon).", "r²SCAN single point, in our DFT code, 2 runs (75 to 80 atoms): 2,716 to 3,691 s each on 16 vCPUs (Intel Xeon).", "PBEsol relaxation of a bulk crystal, in our DFT code, 2 runs (2 to 6 atoms): 8 to 32 s each on 16 vCPUs (AMD EPYC).", "PBEsol single point, in our DFT code, 2 runs (75 to 80 atoms): 175 to 459 s each on 16 vCPUs (AMD EPYC).", "RPBE relaxation of a bulk crystal, in our DFT code, 2 runs (2 to 6 atoms): 9 to 37 s each on 16 vCPUs (AMD EPYC).", "RPBE single point, in our DFT code, 2 runs (75 to 80 atoms): 292 to 356 s each on 16 vCPUs (AMD EPYC).", "PBEsol single point, in our DFT code (155 atoms): 33 s on one H100.", "RPBE single point, in our DFT code (155 atoms): 30 s on one H100.", "r²SCAN transmission in our DFT code, 2 runs (323 to 325 atoms): 133 to 134 s each on one H100.", "PBEsol transmission in our DFT code (325 atoms): 115 s on one H100.", "LAK transmission in our DFT code (325 atoms): 186 s on one H100."]}